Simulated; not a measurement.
{"formula": "AlN", "crystal": "AlN", "space_group": "P6_3mc", "property": "how much a point defect lowers the lattice thermal conductivity", "of": {"defect": "Mo on Al's site", "site": "2b (0.3333, 0.6667, 0.0017)", "charge": 1, "unpaired_electrons": 2, "guest's_distance_from_that_site_in_r²SCAN_Å": 0.16, "masses_amu": {"Mo": 96.0, "Al": 27.0}, "1e20_per_cm3_as_percent_of_the_atoms": 0.1}, "series": ["Defects on Al's site in AlN, at a charge of +1, as scatterers of heat", "Mo on Al's site in AlN, at each charge, as a scatterer of heat", "Mo on Al's site in different crystals, at a charge of +1, as a scatterer of heat"], "method": {"programs": "VASP 6.6.1 for the forces, phono3py 4.13 for three-phonon scattering and the Boltzmann equation, FourPhonon 1.3 for four-phonon scattering, and our own scripts for the sum over the three lowest branches, isotope scattering (by Tamura's formula), relaxations, force constants and T-matrix", "steps": ["The defect's spin and starting structure were taken from a separate search of ours in VASP, among several structures. By that search's energies in r²SCAN, set against HSE06's band edges, this is its stable charge for Fermi levels from 1.8 to 3.94 eV above the valence-band top, in a gap of 5.6 eV.", "It was relaxed in r²SCAN in supercells of 72 and 192 sites, and from r²SCAN's structure in HSE06 and in PBEsol in 72, each at that method's own lattice constants, in a uniform background charge, with its spin held. Since one k-point can distort a defect in the small supercell, r²SCAN relaxed it there with 3 symmetric ones, and the force that one alone then leaves was taken out of the other two methods' relaxations. Its distances and stretching constants are given for the large supercell in r²SCAN, and for the small one in the other two. ", "In each of those, force constants were calculated for the guest and its first neighbours, and for any far-moved or spin-bearing atoms and their neighbours, by moves of ±0.02 Å, with symmetry used for equivalent atoms. In r²SCAN's small supercell that was done for the nearest 18 atoms, out to about the second neighbours, and every method takes the outer ones' part from there. HSE06 and PBEsol take the change from the small supercell to the large one from r²SCAN. Further out, to about 9 Å, the change in the force constants comes from the defect's strain and the pure crystal's third-order constants.", "Each phonon's rate of scattering is the T-matrix's, which holds to all orders for one defect in an endless crystal (after Mingo and others, 2010). It's averaged over the defect's orientations, multiplied by the concentration, and added to the phonon's other rates. A rate that is given for a frequency is a weighted mean over the phonons within about 12% of it, each scaled to it as the fourth power (or within about 20% and as the square, for the pure crystal's). So near a sharp resonance it can be far from the rate at that very frequency. Mass and bonds interfere, so their separate parts don't add up to the whole. A resonance here is a frequency at which one scattering channel's phase shift rises through an odd multiple of π/2, where that channel scatters as strongly as it can. It may be sharp or very broad, and is counted only if the shift goes on by at least 0.1π before it falls back. The shifts are found with the crystal's spectrum smoothed over about 0.2% of its highest frequency, so a resonance that needs a sharper feature of that spectrum, such as a flat band's edge, isn't counted. In 200 tests on coarser grids of frequencies and wavevectors, 96% gave the same result within 3%. In the others the lowest resonance moved by up to 60%, or was found on only one grid.", "The pure crystal was relaxed in each method, at 0 K and with no thermal expansion. HSE06's was relaxed in r²SCAN with the hybrid's change in the forces and stress added, as found in a supercell of 72 atoms.", "Its harmonic force constants come from moving each atom by ±0.02 Å, in r²SCAN in a supercell of 192 atoms. HSE06's and PBEsol's are those, plus the method's own difference from r²SCAN in 72 atoms. Each supercell has one k-point, away from Γ, and a cutoff of 420 eV. The dipoles' long-range part has VASP's Born charges in PBEsol, and the electronic permittivity in r²SCAN from our DFT code. It's multiplied by 1.01 in HSE06 and 0.92 in PBEsol, as fitted to their distant force constants.", "Its third- and fourth-order constants were fitted to the forces in small, randomly shaken supercells, in r²SCAN and in PBEsol. HSE06 has no fit of its own. It takes r²SCAN's, with the third order multiplied by 0.99, the ratio of the two methods' cubic forces in one shaken supercell.", "The conductivity is the lattice's alone, with three-phonon, four-phonon and natural isotope scattering, and is a mean over directions unless one is named. Relaxation times were summed over a mesh of 10,625 wavevectors, except in the three lowest branches, which our own script summed over 6,000 distinct ones that crowd towards Γ. There the three- and four-phonon rates are interpolated, with the three-phonon ones near Γ calculated on meshes two and four times as fine. For longer waves than were calculated, both are taken to fall as the square of the frequency. What the full solution of the Boltzmann equation adds to the relaxation times' result was taken from a mesh of 2,025 wavevectors, and the tunnelling between branches was added."], "known_error": "This method missed our pass mark against measurements at 300 K. For 11 impurities that give few free carriers, r²SCAN's added thermal resistivity is typically off by a factor of 1.6, either way, where the mark was 1.5. The worst three are off by 2.5 to 3, and the conductivity itself typically by 22%. Of 21 pairs of their samples that differ clearly, 15 are in the right order. A twelfth impurity gave no result. It's much worse for dopants that give free carriers. For five in Si, 3C-SiC and GaN, the measured added resistivity is typically four times r²SCAN's, and can be far more, probably because the carriers' own scattering is left out. So these values aren't those of a crystal with that many free carriers. The change in the force constants is cut off beyond the nearest atoms, in every method alike. Against r²SCAN's own forces for a frozen sound wave, on ten dopants, that put the bonds' part of the scattering off by about 10% in the middle of the acoustic band, and by a typical factor of 1.5 (2.7 at worst) at the lowest frequencies tested, either way. Against published calculations of 12 defects, r²SCAN's added resistivity is within 40% for nine. For three shallow dopants it's about two to four times smaller than theirs, which we haven't explained."}, "results": {"r²SCAN": {"mean_conductivity_at_300_K_without_free_carriers_W_per_m_K": {"pure": 339, "1e17 per cm³": 337, "1e18 per cm³": 323, "1e19 per cm³": 258, "1e20 per cm³": 129, "1e21 per cm³": 38.8}, "defects_per_cm3_that_lower_it_by": {"a tenth": 2.6e+18, "half": 5e+19}, "with_1e20_defects_per_cm3": {"fall_at_300_K_percent": 62, "added_thermal_resistivity_at_300_K_m_K_per_kW": 4.8, "conductivity_at_300_K_with_part_of_the_scattering_W_per_m_K": {"the change of mass alone": 153, "the change of the bonds alone": 205}, "other_conductivities_W_per_m_K": {"across c, at 300 K": {"pure": 347, "with_defects": 129}, "along c, at 300 K": {"pure": 324, "with_defects": 128}, "at 200 K": {"pure": 724, "with_defects": 172}, "at 400 K": {"pure": 219, "with_defects": 104}, "at 600 K": {"pure": 129, "with_defects": 75.4}, "with boundaries that limit free paths to 20 nm, at 300 K": {"pure": 36.8, "with_defects": 28.9}, "with boundaries that limit free paths to 100 nm, at 300 K": {"pure": 103, "with_defects": 58.4}, "with boundaries that limit free paths to 1000 nm, at 300 K": {"pure": 227, "with_defects": 88.3}}, "below_which_half_of_the_heat_is_carried_by_relaxation_times_at_300_K": {"frequency_THz": {"pure": 5.4}, "free_path_nm": {"pure": 280}}, "mean_scattering_rates_of_phonons_at_300_K_per_ns": {"2 THz": {"by_the_defects": 2.9, "by_their_mass_alone": 0.95, "by_their_bonds_alone": 0.52, "in_the_pure_crystal": 3.2}, "3 THz": {"by_the_defects": 210, "by_their_mass_alone": 7.3, "by_their_bonds_alone": 3.6, "in_the_pure_crystal": 7.0}, "4 THz": {"by_the_defects": 140, "by_their_mass_alone": 49, "by_their_bonds_alone": 24, "in_the_pure_crystal": 13}, "6 THz": {"by_the_defects": 110, "by_their_mass_alone": 190, "by_their_bonds_alone": 71, "in_the_pure_crystal": 32}, "8 THz": {"by_the_defects": 81, "by_their_mass_alone": 59, "by_their_bonds_alone": 69, "in_the_pure_crystal": 63}, "12 THz": {"by_the_defects": 78, "by_their_mass_alone": 64, "by_their_bonds_alone": 41, "in_the_pure_crystal": 150}}}, "lowest_resonance": {"frequency_THz": 3.1}, "the_guest's_neighbours": [{"to": "3 N", "distance_Å": 1.97, "stretching_constant_eV_per_Å2": 13.7}, {"to": "1 N", "distance_Å": 2.06, "stretching_constant_eV_per_Å2": 8.9}], "Al's_neighbours_in_the_pure_crystal": [{"to": "3 N", "distance_Å": 1.89, "stretching_constant_eV_per_Å2": 9.0}, {"to": "1 N", "distance_Å": 1.9, "stretching_constant_eV_per_Å2": 8.2}], "principal_stiffnesses_against_moving_that_atom_alone_eV_per_Å2": {"Mo": [15.6, 29.5, 29.5], "Al in the pure crystal": [20.8, 23.0, 23.0]}}, "HSE06": {"mean_conductivity_at_300_K_without_free_carriers_W_per_m_K": {"pure": 334, "1e17 per cm³": 332, "1e18 per cm³": 319, "1e19 per cm³": 255, "1e20 per cm³": 127, "1e21 per cm³": 38.2}, "defects_per_cm3_that_lower_it_by": {"a tenth": 2.6e+18, "half": 5e+19}, "with_1e20_defects_per_cm3": {"fall_at_300_K_percent": 62, "added_thermal_resistivity_at_300_K_m_K_per_kW": 4.9, "conductivity_at_300_K_with_part_of_the_scattering_W_per_m_K": {"the change of mass alone": 151, "the change of the bonds alone": 202}, "other_conductivities_W_per_m_K": {"across c, at 300 K": {"pure": 342, "with_defects": 128}, "along c, at 300 K": {"pure": 320, "with_defects": 126}, "at 200 K": {"pure": 712, "with_defects": 169}, "at 400 K": {"pure": 216, "with_defects": 103}, "at 600 K": {"pure": 127, "with_defects": 74.6}, "with boundaries that limit free paths to 20 nm, at 300 K": {"pure": 36.8, "with_defects": 28.8}, "with boundaries that limit free paths to 100 nm, at 300 K": {"pure": 102, "with_defects": 58.2}, "with boundaries that limit free paths to 1000 nm, at 300 K": {"pure": 224, "with_defects": 87.7}}, "below_which_half_of_the_heat_is_carried_by_relaxation_times_at_300_K": {"frequency_THz": {"pure": 5.3}, "free_path_nm": {"pure": 280}}, "mean_scattering_rates_of_phonons_at_300_K_per_ns": {"2 THz": {"by_the_defects": 3.5, "by_their_mass_alone": 0.98, "by_their_bonds_alone": 0.67, "in_the_pure_crystal": 3.3}, "3 THz": {"by_the_defects": 250, "by_their_mass_alone": 7.6, "by_their_bonds_alone": 4.9, "in_the_pure_crystal": 7.1}, "4 THz": {"by_the_defects": 130, "by_their_mass_alone": 51, "by_their_bonds_alone": 36, "in_the_pure_crystal": 14}, "6 THz": {"by_the_defects": 110, "by_their_mass_alone": 190, "by_their_bonds_alone": 65, "in_the_pure_crystal": 32}, "8 THz": {"by_the_defects": 82, "by_their_mass_alone": 60, "by_their_bonds_alone": 67, "in_the_pure_crystal": 65}, "12 THz": {"by_the_defects": 77, "by_their_mass_alone": 64, "by_their_bonds_alone": 40, "in_the_pure_crystal": 150}}}, "lowest_resonance": {"frequency_THz": 3.1}, "the_guest's_neighbours": [{"to": "3 N", "distance_Å": 1.96, "stretching_constant_eV_per_Å2": 14.0}, {"to": "1 N", "distance_Å": 2.05, "stretching_constant_eV_per_Å2": 8.7}], "Al's_neighbours_in_the_pure_crystal": [{"to": "3 N", "distance_Å": 1.89, "stretching_constant_eV_per_Å2": 8.8}, {"to": "1 N", "distance_Å": 1.9, "stretching_constant_eV_per_Å2": 7.9}], "principal_stiffnesses_against_moving_that_atom_alone_eV_per_Å2": {"Mo": [15.9, 30.3, 30.3], "Al in the pure crystal": [20.6, 22.8, 22.8]}}, "PBEsol": {"mean_conductivity_at_300_K_without_free_carriers_W_per_m_K": {"pure": 308, "1e17 per cm³": 307, "1e18 per cm³": 295, "1e19 per cm³": 236, "1e20 per cm³": 117, "1e21 per cm³": 35.0}, "defects_per_cm3_that_lower_it_by": {"a tenth": 2.8e+18, "half": 5e+19}, "with_1e20_defects_per_cm3": {"fall_at_300_K_percent": 62, "added_thermal_resistivity_at_300_K_m_K_per_kW": 5.3, "conductivity_at_300_K_with_part_of_the_scattering_W_per_m_K": {"the change of mass alone": 140, "the change of the bonds alone": 187}, "other_conductivities_W_per_m_K": {"across c, at 300 K": {"pure": 314, "with_defects": 117}, "along c, at 300 K": {"pure": 297, "with_defects": 117}, "at 200 K": {"pure": 644, "with_defects": 154}, "at 400 K": {"pure": 201, "with_defects": 94.7}, "at 600 K": {"pure": 118, "with_defects": 69.1}, "with boundaries that limit free paths to 20 nm, at 300 K": {"pure": 35.5, "with_defects": 27.6}, "with boundaries that limit free paths to 100 nm, at 300 K": {"pure": 97.6, "with_defects": 54.7}, "with boundaries that limit free paths to 1000 nm, at 300 K": {"pure": 211, "with_defects": 82.0}}, "below_which_half_of_the_heat_is_carried_by_relaxation_times_at_300_K": {"frequency_THz": {"pure": 5.2}, "free_path_nm": {"pure": 260}}, "mean_scattering_rates_of_phonons_at_300_K_per_ns": {"2 THz": {"by_the_defects": 3.5, "by_their_mass_alone": 1.2, "by_their_bonds_alone": 0.65, "in_the_pure_crystal": 3.7}, "3 THz": {"by_the_defects": 220, "by_their_mass_alone": 9.4, "by_their_bonds_alone": 4.4, "in_the_pure_crystal": 7.8}, "4 THz": {"by_the_defects": 150, "by_their_mass_alone": 69, "by_their_bonds_alone": 28, "in_the_pure_crystal": 15}, "6 THz": {"by_the_defects": 99, "by_their_mass_alone": 140, "by_their_bonds_alone": 71, "in_the_pure_crystal": 36}, "8 THz": {"by_the_defects": 91, "by_their_mass_alone": 64, "by_their_bonds_alone": 65, "in_the_pure_crystal": 70}, "12 THz": {"by_the_defects": 81, "by_their_mass_alone": 60, "by_their_bonds_alone": 46, "in_the_pure_crystal": 180}}}, "lowest_resonance": {"frequency_THz": 3.1}, "the_guest's_neighbours": [{"to": "3 N", "distance_Å": 1.96, "stretching_constant_eV_per_Å2": 14.0}, {"to": "1 N", "distance_Å": 2.06, "stretching_constant_eV_per_Å2": 8.3}], "Al's_neighbours_in_the_pure_crystal": [{"to": "3 N", "distance_Å": 1.89, "stretching_constant_eV_per_Å2": 8.8}, {"to": "1 N", "distance_Å": 1.9, "stretching_constant_eV_per_Å2": 7.9}], "principal_stiffnesses_against_moving_that_atom_alone_eV_per_Å2": {"Mo": [14.4, 30.1, 30.1], "Al in the pure crystal": [19.6, 21.8, 21.8]}}}, "agreement": "At 300 K, 1e20 of these defects per cm³ lower the mean conductivity by 62% in r²SCAN, 62% in HSE06 and 62% in PBEsol. So the methods agree closely on the added resistivity, whose largest value is 1.11 times the smallest. Beside that of the Al that it replaces, the guest's mean stiffness is 12% higher in r²SCAN, 15% higher in HSE06 and 18% higher in PBEsol. In every method the change of mass alone scatters more than that of the bonds. The lowest resonance is at 3.1 THz in r²SCAN, 3.1 THz in HSE06 and 3.1 THz in PBEsol.", "structure": {"host": {"cell_in_Å": {"r²SCAN": {"a": 3.105, "c": 4.976}, "HSE06": {"a": 3.104, "c": 4.975}, "PBEsol": {"a": 3.113, "c": 4.982}}, "sites_in_r²SCAN": [["Al", "2b", 0.3333, 0.6667, 0.0017], ["N", "2b", 0.3333, 0.6667, 0.3833]], "starting_structure": "a measured one from the Crystallography Open Database"}, "the_guest's_place_in_r²SCAN_as_fractions_of_the_cell": [0.333, 0.666, 0.969], "nearby_atoms_in_r²SCAN_in_Å_from_the_guest_with_x_along_a_and_y_in_the_plane_of_a_and_b": [["Mo", 0.0, 0.0, 0.0], ["N", 1.66, -0.96, -0.46], ["N", 0.0, 1.92, -0.46], ["N", -1.66, -0.96, -0.46], ["N", 0.0, 0.0, 2.06], ["N", 0.0, 0.0, -2.83], ["Al", 1.6, -0.92, -2.38], ["Al", 0.0, 1.85, -2.38], ["Al", -1.6, -0.92, -2.38], ["Al", -1.59, 2.74, 0.18], ["Al", 1.58, -2.75, 0.18], ["Al", 3.17, 0.01, 0.18], ["Al", 1.59, 2.74, 0.18], ["Al", -3.17, 0.01, 0.18], ["Al", -1.57, -2.75, 0.18], ["Al", 1.57, -0.9, 2.66], ["Al", 0.0, 1.81, 2.66], ["Al", -1.57, -0.9, 2.66]]}, "notes": {"on all the methods": ["These values are for this defect alone, spread at random, with no clusters or precipitates. The higher concentrations may be far more than the crystal can dissolve.", "A charged defect comes with free carriers or with other defects that balance its charge, and their own scattering is left out, as is any heat that carriers conduct. For a shallow dopant, the free carriers can scatter more than the dopant does.", "The charge's pull on the ions is included only within the supercell. In 16 tests in r²SCAN, carrying it on to 11 Å by Coulomb's law typically raised the added resistivity by about 10% (from −4 to +21%), so it's probably a little low here, unless other charges screen that pull. The rates at the lowest frequencies typically rose by half, and at most nearly threefold, while some others fell. In 56 more tests it moved the lowest resonance by over 10% in about a tenth, and at most by a factor of two.", "Scattering by the defect's spin, or by its hopping between equivalent distortions, is left out.", "Spin–orbit coupling is left out.", "In r²SCAN, the added resistivity at 1e20 per cm³ changes by 1.9% without the finest mesh of wavevectors, by relaxation times, and by 2.1% if the second neighbours' own force constants come from the strain alone.", "The pure crystal's own force constants and scattering rates were calculated once beforehand, in 203 core-hours, which the runs below leave out.", "VASP prints its BRMIX warning once in a charged cell's first, rough run, since that starts from neutral atoms' density. That one is harmless."]}, "run_times": ["r²SCAN relaxation in VASP, 2 runs (72 to 192 atoms): 1,097 to 1,250 s each on 32 vCPUs (AMD EPYC).", "r²SCAN relaxation in VASP (72 atoms): 107 s on 16 vCPUs (AMD EPYC).", "r²SCAN force constants in VASP, 2 runs (72 atoms): 868 to 3,365 s each on 16 vCPUs (AMD EPYC, Intel Xeon).", "the change in the force constants, and the supercell's stability, 4 runs: 2 s each on 4 vCPUs (AMD EPYC).", "r²SCAN force constants in VASP, 3 runs (192 atoms): 1,877 to 2,310 s each on 32 vCPUs (AMD EPYC, Intel Xeon).", "the T-matrix, and the Boltzmann equation in phono3py, 3 runs: 200 to 239 s each on 16 vCPUs (AMD EPYC, Intel Xeon).", "the scattering's phase shifts, for any resonances, 3 runs: 59 to 77 s each on 16 vCPUs (AMD EPYC, Intel Xeon).", "HSE06 relaxation in VASP (72 atoms): 764 s on 16 vCPUs (Intel Xeon).", "HSE06 single point, with the orbitals' phases, in VASP (72 atoms): 317 s on 16 vCPUs (Intel Xeon).", "HSE06 force constants in VASP, 2 runs (72 atoms): 1,581 to 1,600 s each on 16 vCPUs (AMD EPYC, Intel Xeon).", "PBEsol relaxation in VASP (72 atoms): 215 s on 16 vCPUs (AMD EPYC).", "PBEsol force constants in VASP (72 atoms): 623 s on 16 vCPUs (AMD EPYC)."]}